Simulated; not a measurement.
{"formula": "CuRh2S4", "space_group": "Fd-3m", "property": "the elastic constants, and the bulk, shear and Young's moduli, in a hybrid", "method": {"name": "small strains in a hybrid, starting from the crystal as relaxed in r²SCAN0", "program": "dft", "run_in": "r²SCAN0", "as_run": ["The DFT code strained the relaxed crystal in r²SCAN0. Its stresses are corrected for a coarse k-mesh by runs of r²SCAN. r²SCAN has next to no gap there, so a second coarse mesh checks that correction. With unscreened exchange a metal's shear constants may be further off."], "by_quantity": ["elastic constant C₁₁, elastic constant C₁₂, elastic constant C₁₃, elastic constant C₃₃, elastic constant C₄₄, elastic constant C₆₆: r²SCAN0; from a calculation that gave no moduli"], "in_general": "The crystal is strained slightly along each independent direction, in the hybrid that relaxed it and its own magnetic order. Each cell's atoms are relaxed on a coarse k-mesh, and r²SCAN's change of stress on a fine one corrects for that, except in a magnetic or correlated insulator, or where a strain nearly closes r²SCAN's gap. The moduli are Hill's means at 0 K. The DFT code relaxes the crystal and each strained cell's atoms, and gives the stresses. Our own scripts combine them and fit the constants.", "caveats": ["Those differ slightly, which adds to the error of any difference between the runs, and can by itself fail a check."]}, "notes": ["The DFT code strained the relaxed crystal in r²SCAN0. Its stresses are corrected for a coarse k-mesh by runs of r²SCAN. r²SCAN has next to no gap there, so a second coarse mesh checks that correction. With unscreened exchange a metal's shear constants may be further off."], "caution": "Some of these results are doubtful; see the notes after them.", "structure": {"origin_choice": 2, "cell": {"a": 9.769}, "sites": [["Cu", "8a", 0.125, 0.125, 0.125], ["Rh", "16d", 0.5, 0.5, 0.5], ["S", "32e", 0.2597, 0.2597, 0.2597]], "relaxed_in": "r²SCAN0", "starting_structure": "a measured one from the Crystallography Open Database"}, "values": {"bulk_modulus_in_GPa": null, "shear_modulus_in_GPa": null, "Young's_modulus_in_GPa": null}, "notes_on_the_results": {"notes": ["Elastic constants in GPa (atoms relaxed under strains of about 2%): C₁₁ = 179, C₁₂ = 95.2, C₄₄ = −8.2.", "The crystal is mechanically unstable, and has no moduli: the strain ε₆ lowers its energy.", "With 64 k-points on the coarse mesh in place of 27, it isn't clearly stable either."], "on_the_method": {"caveats": ["The crystal is mechanically unstable, and has no moduli: the strain ε₆ lowers its energy.", "With 64 k-points on the coarse mesh in place of 27, it isn't clearly stable either."]}}, "run_times": {"this_calculation": ["r²SCAN relaxation in a fixed cell for the elastic constants, 3 runs (14 atoms, 9×9×9 k-mesh): from 20 s (3 steps) to 2.4 min (5 steps) on 16 vCPUs (Intel Xeon), summing to 4.4 min.", "r²SCAN0 relaxation in a fixed cell for the elastic constants, 2 runs (14 atoms, 3×3×3 k-mesh): 3.5 min (6 steps) and 4.3 min (7 steps) on 16 vCPUs.", "r²SCAN single point for the elastic constants, 4 runs (14 atoms): from 6 s (3×3×3 k-mesh) to 9 s (4×4×4 k-mesh) on 4 vCPUs (AMD EPYC), summing to 29 s.", "r²SCAN single point for the elastic constants, 2 runs (14 atoms, 9×9×9 k-mesh): 16 to 22 s each on 16 vCPUs.", "r²SCAN0 single point for the elastic constants, 2 runs (14 atoms, 4×4×4 k-mesh): 98 s to 1.9 min each on 16 vCPUs (AMD EPYC).", "Together these used 4.4 vCPU-hours."]}}